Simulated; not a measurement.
{"formula": "Sr4Ti3VO12", "space_group": "I4/mmm", "property": "Bader charges", "method": {"name": "r²SCAN+U (U = 1.4 eV on Ti and 1 eV on V), with Bader's analysis of the density", "program": "our DFT code", "known_error": "In our tests on over 100 crystals, our DFT code's and VASP's mean charges of an element differed by 0.01 e in the median, and by about 0.3 e at most, in perchlorates, where our DFT code's match a calculation with all the electrons."}, "notes": ["A Bader charge is not an oxidation state: in a salt it's usually smaller, and in an alloy it also counts how the atoms share the space.", "Our own script averages the atoms' charges, and gives any maximum of the density on a bond between two like atoms of a non-metal or metalloid to those atoms.", "The remaining notes are on the crystal's structure and ground state.", "r²SCAN+U can choose the wrong magnetic order, or give one to a crystal that really has none.", "A U can give moments to a compound with one d electron that really has none, as it does the metal SrVO₃, and VO₂, whose ions really pair.", "With a U, an order of the d orbitals can distort a crystal far more than it really does."], "caution": "The crystal's structure or ground state is in some doubt; see the notes after the results.", "structure": {"cell": {"a": 7.781, "c": 7.817}, "sites": [["Sr", "8f", 0.25, 0.25, 0.25], ["Ti", "2a", 0, 0, 0], ["Ti", "4c", 0, 0.5, 0], ["V", "2b", 0, 0, 0.5], ["O", "4d", 0, 0.5, 0.25], ["O", "4e", 0, 0, 0.2495], ["O", "8i", 0.251, 0, 0], ["O", "8j", 0.2531, 0.5, 0]], "relaxed_in": "r²SCAN+U (U = 1.4 eV on Ti and 1 eV on V)", "starting_structure": "a calculated one from the Alexandria database"}, "values": {"mean_charges_e": {"Sr": 1.63, "Ti": 2.37, "V": 2.23, "O": -1.32}, "mean_basin_volumes_Å3": {"Sr": 15.4, "Ti": 6.6, "V": 6.7, "O": 12.4}}, "ground_state": {"method": "r²SCAN+U", "program": "our DFT code", "energy_above_hull_meV_per_atom": 5, "magnetic_order": "antiferromagnetic", "kind_of_order_is_decided_in_this_method": false}, "notes_on_the_results": {"notes": ["The remaining notes are on the crystal's structure and ground state.", "The crystal's structure is within 0.1 Å of space group Im-3m.", "The crystal's relaxation began in space group Im-3m with 20 atoms in the primitive cell, and didn't keep that symmetry.", "The magnetic order is undecided, since the lowest states are too close to rank with confidence.", "The gap depends on the order: in r²SCAN+U and on the same k-points, another state, with a net moment of 1.0 μB per formula unit, has a gap that is 0.16 eV narrower."]}, "run_times": {"this_property": ["Our DFT code, r²SCAN+U single point with Bader charges (40 atoms, 96 k-points, spin-polarised): 76 s on 16 vCPUs (AMD EPYC)."]}}